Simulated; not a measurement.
{"formula": "Sr6SnO8", "space_group": "Fm-3m", "property": "point defect", "of": {"defect": "Sr vacancy"}, "method": {"name": "r²SCAN supercell at one k-point, searched from several starting structures in PBEsol, corrected for its size, and set against HSE06's band edges", "program": "VASP 6.6.1, with our DFT code for the band edges and the permittivity, and pydefect 0.10.1 for the correction", "known_error": "This sort of defect wasn't checked systematically, but donors' levels deeper than 0.1 eV were 0.4 eV from measured ones on average, and anion vacancies' 0.6 eV, and localised holes were up to 0.8 eV too deep; formation energies were 0.5 eV off for Schottky and Frenkel pairs, nearly all in halides, and a like calculation of neutral oxygen vacancies was 0.8 eV off."}, "notes": ["At a charge of 0 or above, the vacancy's holes can bond the anions around it in many ways. So further starting structures brought those anions together, or moved one towards the empty site. The most promising new structures, if any, were also relaxed in r²SCAN, and count where it finds them clearly lower. A still lower one isn't ruled out.", "The remaining notes are on the crystal's structure and ground state.", "The gap in r²SCAN is typically 20 to 30% too narrow, by our tests."], "caution": "Some of these results are doubtful; see the notes after them.", "structure": {"cell": {"a": 10.135}, "sites": [["Sr", "24d", 0, 0.25, 0.25], ["Sn", "4a", 0, 0, 0], ["O", "8c", 0.25, 0.25, 0.25], ["O", "24e", 0.2105, 0, 0]], "relaxed_in": "r²SCAN", "starting_structure": "a calculated one, made by putting other elements into a structure from the Materials Project or the Crystallography Open Database and relaxing it with the learned potential PET-OMat"}, "values": {"host_band_gap_eV": 3.97, "stable_charges": null, "transition_levels": [{"charges": "+2/+1", "above_valence_band_eV": 0.53, "below_conduction_band_eV": 3.44}, {"charges": "+1/0", "above_valence_band_eV": null, "below_conduction_band_eV": null}, {"charges": "0/-1", "above_valence_band_eV": null, "below_conduction_band_eV": null}, {"charges": "-1/-2", "above_valence_band_eV": 1.66, "below_conduction_band_eV": 2.31, "kind": "hole localised at the defect"}], "formation_energy_with_fermi_level_at_valence_band_top_eV": {"+2": 2.68, "+1": 3.21, "0": null, "-1": 4.41, "-2": 6.06}, "formation_energy_with_fermi_level_in_mid_gap_eV": 2.09, "growth_for_these_energies": {"favours_the_defect": "most", "chemical_potentials_from_elements_at_0_K_eV": {"Sr": -4.85}, "in_equilibrium_with": ["the phases into which the crystal would decompose, in its place", "O₂ gas at 1000 K and 1 bar", "solid SrO from the Materials Project"]}, "opposite_growth": {"chemical_potentials_from_elements_at_0_K_eV": {"Sr": -2.65}, "in_equilibrium_with": ["the phases into which the crystal would decompose, in its place", "elemental Sn", "solid SrO from the Materials Project", "solid Sr₂SnO₄ from the Materials Project"], "adds_to_formation_energy_eV": 2.2}, "unpaired_electrons": {"+2": 2, "+1": 1, "0": 0, "-1": 1, "-2": 0}, "capture_of_a_carrier": {"charge_before": -1, "captures": "electron", "zero_phonon_line_eV": 2.31, "relaxation_energy_eV": 1.06, "mean_phonon_energy_meV": 43, "huang_rhys_factor": 24.4, "classical_barrier_to_nonradiative_capture_eV": 0.37, "emission_peak_if_radiative_eV": 1.25, "emission_width_at_300_K_eV": 0.61}}, "ground_state": {"method": "r²SCAN", "program": "our DFT code", "energy_above_hull_meV_per_atom": 31, "magnetic_order": "none"}, "notes_on_the_results": {"notes": ["Charges from +2 to −2 were calculated, in a supercell of 60 atoms whose images lie 10.1 Å apart. There, at one mean-value k-point, away from Γ, VASP relaxed 30 defect structures with PBEsol, and then, with r²SCAN, the best at each charge that the defect held. A relaxation stops, often at its first step in the second functional, once it is predicted to gain under 4 meV more in the first or 8 meV in the second, and that gain is counted. One that runs out of steps may have up to 50 meV left. The size correction (after Kumagai and Oba) uses a static permittivity of 12.1.", "Aligned by the mean electrostatic potential, HSE06's valence-band top lies 0.79 eV below r²SCAN's, and its conduction-band bottom 0.28 eV above r²SCAN's, whose gap is 2.90 eV with the supercell's settings. These values leave out spin–orbit coupling, which hardly changes the ground state's gap. Unless it is said below, a deep level stays put while those edges move, so its depth changes by that edge's shift.", "The charges' crossing (+1/−2) lies 0.95 eV above the valence-band top. At the level (−1/−2) the hole is localised on a single O (one with 1 Sn and 3 Sr neighbours). Its energy is taken from the orbital that it empties, in the distorted cell with that orbital filled, since r²SCAN would spread it out, and moves with the valence-band top from r²SCAN to HSE06.", "At a charge of −2, its 6 nearest O (at first 2.53 to 2.57 Å away) move about 0.15 Å outwards. At a charge of +1, with one unpaired electron and 89% of the atoms' spin on four O, one O atom nearby moves 1.9 Å, and then has 1 O at 1.43 Å. At a charge of +2, with two unpaired electrons and 79% of the atoms' spin on four O, one O atom nearby moves 2.3 Å, and then has 1 O at 1.36 Å. At a charge of −1 the defect has the localised hole. 78% of its orbital is on one O, with 9% on another O nearby. The first O's bond to Sn, of 2.08 Å, lengthens by 0.10 Å, and its 3 bonds to Sr, of 2.43 to 2.47 Å, lengthen by between 0.07 and 0.15 Å.", "At a charge of 0 it or the atoms near it can rearrange, but the best such structure that was found misses being stable by 0.40 eV where it comes nearest: its 6 nearest O (at first 2.53 to 2.57 Å away) move by up to 0.2 Å outwards and 0.6 Å inwards, and two O have formed a bond of 1.56 Å.", "These energies put the crystal 31 meV per atom above its competing phases of other formulas, so it is taken as level with them, which narrows the chemical potentials' range or fixes them.", "At a charge of −1 the defect can capture an electron from the conduction-band bottom, which frees 2.31 eV. The atoms then move, by 3.1 amu^½ Å in mass-weighted distance, and give 1.06 eV to phonons, so the emission peaks at 1.25 eV. Of that relaxation, 0.40 eV is the correction for the cell's size, mostly for the ions' polarisation beyond it. The motion and its forces are only those within the cell. By the forces that set off that motion, the phonons' mean energy is 43 meV, and so the Huang–Rhys factor is 24. That makes the band 0.50 eV wide at half its height in the cold, and 0.61 eV at 300 K. The two states' parabolas cross 0.37 eV up, which is the classical barrier to capture without light. Any error in HSE06's gap passes into these energies. Stiff modes rule the phonons' mean energy, so the Huang–Rhys factor is a lower bound. In our tests in GaN, this method's emission peaks were 0.15 to 0.9 eV too low.", "The closed shell at a charge of 0 came out unstable beside a stable open one, from whose structure it wasn't started. So a lower form or spin of it may have been missed, and its energy and levels aren't settled. With the Fermi level at the valence-band top, Sn on Sr's site and a distant vacancy of Sn together cost 1.5 eV less, so there this vacancy may turn into such a pair. By this method a hole also traps itself in the perfect crystal, by 0.61 eV, so no more than the rest of its depth binds it to the defect.", "These numbers aren't settled, and are only for information. The charges that came out stable are +2, +1, −1 and −2. With the Fermi level at the valence-band top, the formation energy came out at 4.21 eV at a charge of 0. Counted from the valence-band top, the runs put the level (+1/−1) at 0.59 eV.", "O₂ is taken as no richer than at 1000 K and 1 bar, and all else is at 0 K. With the Fermi level less than 0.94 eV below the conduction-band bottom its energy is below zero, so it would form until it had pushed the Fermi level back.", "The level (+2/+1) lies inside r²SCAN's own valence band, and would leave the gap if it moved with that edge to HSE06's. By this method, the last hole at a charge of +2 is bound hardly more deeply, if at all, than one that traps itself in the perfect crystal, which gains 0.61 eV with its self-interaction avoided. So it may belong or pass to the host, and that charge may not be stable. Each charge's spin was chosen at a k-point that splits degenerate levels, and in PBEsol unless another came close there, so a higher one may be the true one. Only the nearest neighbours are listed, so longer bonds may be left out. HSE06 often makes so wide a gap too narrow, by a few tenths of an eV or, in the widest, by over 2 eV, so levels may lie further from one edge or both than is given, and one just inside the true gap may be missed. The edges' error also passes into the formation energies of charged states, and of those with a shallow or localised carrier."]}, "run_times": {"this_property": ["Our DFT code, r²SCAN single point (15 atoms, 4×4×4 k-mesh): 11 s on 4 vCPUs (Intel Xeon 6975P-C).", "Our DFT code, HSE06 single point (15 atoms, 4×4×4 k-mesh): 19 s on 16 vCPUs (Intel Xeon 6975P-C).", "Our DFT code, r²SCAN single point with band energies (15 atoms, 4×4×4 k-mesh, bands at 4 k-points): 7 s on 4 vCPUs (Intel Xeon Platinum 8488C).", "Our DFT code, r²SCAN DFPT Γ-point phonons, permittivity and Born charges with their ground state (15 atoms, 4×4×4 k-mesh, further k-points of its own for the field's response): 35 s on 16 vCPUs (AMD EPYC).", "pydefect, finite-size charge corrections, 36 runs: 2 to 4 s each on 4 vCPUs, summing to 1.7 min.", "Its runs, timed or not, include those on the perfect crystal, and any on an element, but not those behind its hull of competing phases."]}}